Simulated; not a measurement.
{"material": "amorphous Ti₆₇W₂₄Si₉ oxide", "nominal_atomic_percent": {"O": 69.14, "Si": 2.78, "Ti": 20.68, "W": 7.41}, "how_its_cells_were_made": "The learned potential PET-MAD-S 1.6 cooled 6 melts of about 99 atoms (starting temperature 2700 to 3100 K) at 60 to 68 K/ps, with its pressure corrected to DFT's, to 45% of their starting temperature, and then to 300 K in a few ps. VASP, in r²SCAN+rVV10 without spin, then relaxed each glass's atoms and volume at 0 K. Springs kept the hot anions from pairing. So fast a quench leaves more disorder than a real glass has, and the composition may really crystallise or unmix.", "cell": "Number 1 of 6. One cell's values scatter about the glass's.", "atoms_in_the_cell": {"O": 69, "Si": 3, "Ti": 21, "W": 7}, "structure": {"method": "A learned potential's quench, last relaxed in r²SCAN+rVV10 by our DFT code.", "cubic_cell_side_angstrom": 10.749, "positions_angstrom": {"O": [[8.54, 7.69, 3.72], [0.09, 6.7, 4.19], [7.89, 2.83, 0.92], [1.49, 1.77, 4.92], [6.22, 10.3, 10.37], [9.75, 9.95, 3.98], [6.45, 7.86, 10.16], [3.42, 10.21, 3.55], [5.88, 6.79, 5.07], [6.79, 0.25, 2.12], [2.23, 7.72, 9.2], [4.97, 6.65, 7.99], [1.3, 6.75, 6.81], [1.11, 0.02, 2.73], [0.39, 2.68, 2.95], [8.77, 8.87, 8.82], [2.93, 6.72, 3.24], [8.51, 0.4, 10.39], [0.02, 1.99, 0.2], [3.22, 3.96, 10.64], [10.44, 1.24, 8.22], [8.18, 1.58, 4.38], [7.75, 5.32, 4.94], [6.16, 3.39, 3.43], [8.86, 3.73, 3.14], [4.12, 7.12, 0.73], [1.97, 0.01, 7.19], [6.73, 2.08, 9.22], [2.01, 8.74, 1.26], [6.14, 2.89, 5.74], [10.21, 4.55, 0.84], [5.07, 9.3, 5.06], [1.02, 4.38, 9.43], [10.12, 0.94, 5.68], [6.34, 4.93, 10.47], [1.48, 4.76, 5.15], [9.17, 7.11, 6.31], [4.0, 8.94, 7.48], [3.77, 3.48, 5.16], [1.65, 6.1, 0.69], [6.06, 8.18, 2.87], [3.67, 9.82, 9.85], [2.74, 1.64, 9.17], [10.09, 4.91, 7.45], [0.41, 9.79, 10.12], [7.94, 6.61, 8.2], [5.34, 1.02, 4.34], [3.76, 2.35, 3.16], [1.62, 3.03, 7.32], [1.13, 8.66, 5.11], [2.79, 5.15, 7.92], [7.31, 9.99, 4.36], [10.52, 6.79, 10.11], [7.11, 5.65, 2.26], [9.16, 9.39, 6.43], [9.45, 0.99, 2.25], [8.59, 9.01, 1.21], [2.86, 1.14, 1.03], [2.35, 4.18, 2.34], [7.37, 0.8, 6.87], [5.4, 2.46, 0.87], [8.68, 3.41, 6.12], [4.58, 9.81, 1.57], [6.84, 8.51, 6.96], [4.48, 3.39, 8.28], [4.67, 4.74, 1.85], [6.92, 4.47, 7.77], [4.8, 0.96, 7.56], [3.54, 7.11, 5.86]], "Si": [[4.99, 2.63, 4.42], [0.41, 5.35, 10.58], [8.4, 8.11, 7.43]], "Ti": [[3.64, 2.82, 1.43], [8.44, 5.22, 6.8], [0.03, 1.05, 3.78], [6.49, 4.09, 1.28], [1.05, 4.88, 6.97], [5.47, 10.28, 3.37], [1.03, 8.13, 10.44], [6.38, 5.87, 8.88], [10.09, 8.22, 4.89], [1.75, 6.97, 4.86], [2.98, 6.96, 7.73], [4.92, 8.91, 10.75], [6.89, 1.35, 0.08], [10.28, 0.64, 9.9], [5.95, 2.41, 7.6], [8.43, 10.26, 2.55], [3.49, 10.68, 8.21], [7.79, 9.19, 10.32], [9.86, 2.89, 1.55], [2.21, 3.34, 4.13], [0.87, 1.35, 6.82]], "W": [[2.66, 10.3, 1.95], [8.34, 0.14, 5.61], [7.8, 3.44, 4.52], [5.16, 8.09, 6.27], [7.0, 6.86, 3.57], [2.79, 3.41, 8.96], [3.23, 5.89, 1.7]]}}, "density": {"method": "The volume that VASP's r²SCAN+rVV10 gave after the learned potential's quench.", "known_error": "It was 4% from the measured density (root mean square) in 45 oxide glasses and dense films.", "g_per_cm3": 4.65}, "thermal_conductivity": {"method": "Calculated by the harmonic theory of Allen and Feldman, in r²SCAN+rVV10 without spin, by our plane-wave PAW DFT code. That relaxed the cell's atoms again at its volume, to 0.003 eV/Å, and found its force constants by perturbation theory, at 500 eV and Γ. They were interpolated to 4×4×4 wavevectors, with the long-ranged forces of the Born charges. A mode's diffusivity sums its couplings to the others by the heat flux, and we gave that sum's delta function a Gaussian's standard deviation of 1.2 meV, which is four spacings of the lower half of the modes. The modes have Bose–Einstein statistics, and the structure is frozen at every temperature. Anharmonicity, the long free paths of sound waves, any electrons' heat and a film's interfaces are left out.", "known_error": "It usually reads low, and it failed its check on films. For about 55 bulk oxide glasses at room temperature, it gave a median 0.8 of the measured value, and 0.65 to 1.1 for eight in ten. About a quarter of those were measured as diffusivities, which we multiplied by our own heat capacities. For 19 oxide and nitride films the median was 0.8 too, but that range was 0.5 to 1.6, and it predicted the changes between one laboratory's films no better than assuming none. In–Zn and In–Ga–Zn oxides read 0.45 to 0.75, and no oxide of Hf or Zr could be checked. Other temperatures are nearly unchecked, and the cold values can be much lower still, as Si₃N₄'s was at 100 K.", "cautions": ["Some of these results are doubtful; see the notes after them."], "at_300_k_w_per_m_k": 0.901, "along_x_y_and_z_at_300_k_w_per_m_k": [0.869, 0.943, 0.892], "by_temperature_w_per_m_k": {"100 K": 0.414, "150 K": 0.595, "200 K": 0.728, "250 K": 0.827, "300 K": 0.901, "400 K": 0.999, "500 K": 1.06, "600 K": 1.09}, "notes_on_the_results": {"cautions": ["In this cell, some interpolated modes away from Γ are imaginary, and are left out."]}}, "dielectric_response": {"method": "Perturbation theory in r²SCAN+rVV10 by our DFT code, on a shifted 2×2×2 mesh, with the ions' part from the harmonic modes at Γ. One soft mode can dominate that part in a cell.", "known_error": "These weren't themselves checked against measurements. In 356 oxide cells both constants were a median 2% above those of a method in VASP, whose static constant erred by about 25% against measured oxides. That one was 1.6 to 1.8 times too high for five of nine films with much La or Zr, and only 0.4 to 0.6 of the four highest measured constants, those of Nb₂O₅, SrTa₂O₆, LaLuO₃ and a bismuth borate.", "electronic_dielectric_constant": 4.87, "static_dielectric_constant": 27.3, "mean_born_charges_e": {"O": -2.47, "Si": 4.26, "Ti": 5.32, "W": 6.56}}, "run_times": ["r²SCAN+rVV10 relaxation, perturbation theory with a field and Allen–Feldman sums in our DFT code (100 atoms): 566 s on 16 vCPUs (AMD EPYC)."]}